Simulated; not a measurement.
{"film": "amorphous In–Ga–Zn oxide (In:Ga:Zn = 1:3:2)", "defect": "one added H", "method": "Plane-wave PAW DFT in VASP 6.6.1, with the potentials In_d, Ga_d_GW, Zn, O and H, at 450 eV, in a periodic amorphous cell of about 72 metal atoms, made self-consistent at the one k-point (¼, ¼, ¼). Each run begins with a rough one in PBEsol, which in a charged cell gives a BRMIX warning, as it starts from neutral atoms. Every run is a single point at a structure that r²SCAN relaxed in our DFT code, in a cell that a learned potential had quenched. A defect's structure is a minimum from a search about one site. It needn't be the lowest there, nor its charge the stable one. The cell has one defect for about 100 O, and a uniform background cancels any charge. Its O are matched to the perfect film's by the least movement, which also names any vacant site, and a distance from the defect is from the nearest of that site and its H. r²SCAN and LAK are meta-GGAs, and HSE06 is a screened hybrid. A quadrupole coupling, as NMR sees it, is C_Q = eQV_zz/h, where V_zz is the largest principal value in size of the electric field gradient at the nucleus, with the atoms at rest and no spin. η is that tensor's asymmetry, from 0 to 1, and near 1 the sign of C_Q means little. Q is 2.85783 for ²H, −25.58 for ¹⁷O, 772 for ¹¹⁵In, 107 for ⁷¹Ga and 122 for ⁶⁷Zn, in mb (Pyykkö, Mol. Phys. 116, 1328, 2018), the last good to 8%. The cores are frozen, so their polarisation is left out. The atoms described are any H, any hydroxyl's O, the nearest metal to any H on metal and, where electrons are trapped, the nearby metal or pair of metals whose spheres gain most s electrons in r²SCAN. Beside an H, those must also match the metals that hold the electrons in our DFT code. If that leaves no O or no metal, the most changed one is added, which is that within 4 Å whose 1s level the defect moves most, up or down. In, Ga and Zn count as bonded to O within 2.65, 2.35 and 2.5 Å, and to H within 2.45, 2.2 and 2.25, and H to O within 1.3.", "film's_making": "The film is modelled by 8 cubic, periodic and stoichiometric cells of 168 atoms, with no surface and no hydrogen of their own. A learned potential cooled each from a melt, at 10 K/ps from 1,900 to 700 K, at no pressure. r²SCAN relaxed the cells to zero pressure, though a cube keeps a shear stress of about 1 GPa, and aged them: it put a vacancy (neutral, and +2) or a proton at each O, or a hydride beside each metal atom, relaxed, undid that and relaxed again, and kept any form that was over 0.04 eV lower with no O–O or metal–metal bond. A wider search can still find lower ones. A sputtered or ALD film isn't made so, and its structure may differ.", "known_errors": "Against PySCF's r²SCAN with all electrons in 11 small molecules, the gradients at In, Ga and Zn were on average 10 to 12% too small with the usual potentials, and 2 to 4% with semicore ones, which free the next s and p shells. With either they were about 4% too small at O, and 3% too large at H. In four cells of amorphous InGaZnO₄, semicore potentials raised In's by 10%, Ga's by 9% and Zn's by 4%. No value here is corrected for that. In five defects' cells with the usual potentials, a cutoff of 600 eV or four k-points moved an element's in r²SCAN by under 1% on average. No larger cell was tried, and no second code has repeated a film.", "lab_check": "Against seven measured couplings of Zn, Ga and O in crystalline oxides and hydroxides, r²SCAN's median miss was 20%, which misses our bar of 15%, LAK's 20% and HSE06's 18%. r²SCAN's were 20 to 26% too small at three Ga, 43% at the one Zn, and up to 17% too large at three O. With semicore potentials, which we tried afterwards, its median miss was 18%. We found none at In or H, or in a film.", "series": "Quadrupole couplings: added H atoms in amorphous In–Ga–Zn oxide (In:Ga:Zn = 1:3:2)", "cell": {"name": "cell 7, site 104", "atoms_with_no_defect": "In12 Ga36 Zn24 O96", "side_Å": 12.93, "film's_density_g/cm³": 5.48}, "charge": "+1", "hydrogen_is": "a hydroxyl", "atoms_within_4_Å_of_the_defect_or_described_below,_by_their_numbers_in_this_cell,_xyz_in_Å": "H 168: 0.00 0.00 0.00; O 109: -0.17 -0.50 0.82; O 151: 0.52 1.52 -1.47; Ga 42: -2.04 -0.87 0.89; Zn 66: 1.61 -1.36 1.25; O 122: 1.34 -1.29 -1.60; O 129: -2.62 -0.09 -0.70; O 95: 1.30 1.72 1.88; O 148: -1.46 2.48 0.54; Ga 27: 1.61 0.32 -2.44; In 0: -0.54 1.17 2.69; In 3: 0.91 2.85 0.20; Ga 37: -0.07 -2.28 -2.26; O 81: -2.44 0.41 2.13; Ga 47: -2.81 1.78 -0.59; O 104: -0.89 -3.26 -0.93; O 126: 3.31 -1.20 0.27; O 76: -1.38 -1.21 -3.02; O 91: 1.01 -3.25 1.35; Ga 19: -0.51 2.78 -2.41; O 103: -2.52 -2.52 1.48; O 102: 2.30 -0.92 3.02; Ga 13: -3.07 -1.05 -2.26", "nuclei": [{"nucleus": "²H of atom 168", "is": "a hydroxyl's H", "neighbours_(and_how_many_O_each_metal_has)": "nearest O at 0.975 and 2.18 Å; its O has Ga at 1.91 Å (4 O), Zn at 2.02 Å (4 O), In at 2.53 Å (5 O)", "C_Q_MHz": {"r²SCAN": 0.266, "LAK": 0.266, "HSE06": 0.267}, "η": {"r²SCAN": 0.07, "LAK": 0.07, "HSE06": 0.07}}, {"nucleus": "¹⁷O of atom 109", "is": "a hydroxyl's O", "neighbours_(and_how_many_O_each_metal_has)": "Ga at 1.91 Å (4 O), Zn at 2.02 Å (4 O), In at 2.53 Å (5 O); H at 0.975 Å", "from_the_defect_Å": 0.98, "in_the_perfect_film": "Ga at 1.81 Å (4 O), Zn at 1.89 Å (4 O), In at 2.17 Å (5 O)", "moved_from_there_Å": 0.34, "in_the_perfect_film_in_r²SCAN": {"C_Q_MHz": 4.69, "η": 0.75}, "C_Q_MHz": {"r²SCAN": 6.02, "LAK": -6.12, "HSE06": 6.08}, "η": {"r²SCAN": 0.94, "LAK": 0.96, "HSE06": 0.93}}, {"nucleus": "⁷¹Ga of atom 42", "is": "the most changed metal within 4 Å", "neighbours": "O at 1.81, 1.82, 1.87 and 1.91 Å; nearest metal Zn at 3.08 Å", "from_the_defect_Å": 2.39, "in_the_perfect_film": "O at 1.81, 1.85, 1.85 and 1.90 Å; nearest metal In at 2.93 Å", "moved_from_there_Å": 0.12, "in_the_perfect_film_in_r²SCAN": {"C_Q_MHz": 10.5, "η": 0.88}, "C_Q_MHz": {"r²SCAN": 15.9, "LAK": 16.0, "HSE06": 16.7}, "η": {"r²SCAN": 0.83, "LAK": 0.83, "HSE06": 0.83}}], "other_atoms_within_4_Å": {"columns": "the atom (and its neighbours), its distance from the defect in Å, C_Q in MHz in the perfect film in r²SCAN, the same here in r²SCAN, LAK and HSE06, and η here in r²SCAN", "rows": ["O 151 (InGa2) 2.18 5.73 4.80 4.51 5.00 0.16", "Zn 66 (4 O) 2.45 -21.3 -10.2 -10.3 -10.4 0.96", "O 122 (Ga3) 2.46 5.10 4.65 4.32 4.81 0.52", "O 129 (Ga3) 2.71 6.26 6.06 5.63 6.27 0.22", "O 95 (In2Zn) 2.86 6.17 6.29 5.83 6.55 0.20", "O 148 (InGa2) 2.93 5.96 5.54 5.31 5.67 0.33", "Ga 27 (4 O) 2.94 -12.5 -15.0 -15.0 -15.8 0.23", "In 0 (5 O) 2.98 -95 224 222 239 0.66", "In 3 (6 O) 3.00 289 310 306 326 0.64", "Ga 37 (4 O) 3.21 9.0 9.7 9.8 9.9 0.34", "O 81 (InGaZn) 3.26 3.38 4.48 4.22 4.67 0.15", "Ga 47 (4 O) 3.38 -11.8 -12.7 -12.6 -13.0 0.80", "O 104 (Ga2Zn) 3.51 5.46 5.40 5.00 5.62 0.35", "O 126 (Ga2Zn) 3.53 6.06 5.98 5.62 6.17 0.49", "O 76 (Ga3) 3.54 5.54 5.51 5.06 5.75 0.15", "O 91 (InGaZn) 3.66 5.37 5.18 4.71 5.43 0.13", "Ga 19 (4 O) 3.71 -14.7 -14.3 -14.3 -14.9 0.60", "O 103 (Ga2Zn) 3.86 4.99 5.21 4.81 5.42 0.92", "O 102 (Zn4) 3.91 -1.82 -1.47 -1.42 -1.46 0.71", "Ga 13 (4 O) 3.95 17.1 18.0 17.9 18.8 0.74"]}, "run_times": ["r²SCAN ground state, with core levels and field gradients, in VASP, 2 runs (168 to 169 atoms): 751 to 778 s each on 16 vCPUs (Intel Xeon).", "LAK ground state, with core levels and field gradients, in VASP (169 atoms): 655 s on 16 vCPUs (Intel Xeon).", "HSE06 ground state, with core levels and field gradients, in VASP (169 atoms): 2,593 s on 16 vCPUs (Intel Xeon)."]}